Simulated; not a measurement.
{"material": "RuAl(110) on BaO(110) (rock salt structure)", "family": "metal films on oxides and halides", "design": {"metal": "RuAl(110)", "substrate": "BaO(110)"}, "interface": "RuAl(110) on BaO(110) (rock salt structure)", "metal_structure": "caesium chloride", "model": "A clean film on a clean face, at 0 K. It is strained to a common cell with at least six of its atoms to a layer, and never to a smaller one or a multiple of that, even where the two lattices match, so it usually meets the face at many different sites. The work of adhesion is the work to part them, or twice the metal's surface energy if that is less. The contact angle follows from it by the Young–Dupré equation.", "method": "r²SCAN+rVV10 with PAW at 450 eV, in the DFT code. The learned potential PET-MAD searched for the face's reconstruction and the film's placing, and DFT relaxed the lowest that it found, with the ceramic's lower half held and the film's outer layers rigid. There is no dipole correction. Each material's crystal and surface energy, and an insulator's band edges, were calculated once beforehand, and aren't among this design's timed runs.", "check_against_measurements": {"summary": "The work of adhesion was compared with published wetting, mostly read at second hand (Harding 1970, Ogino 1973, Li 1992, Gladkikh 2015, and others). Nearly all is of liquid drops, whose works were divided by 0.78, the median ratio of the liquids' measured tensions to the calculated surface energies. On 46 pairs, changes were 0.73 J/m² off, against 0.84 for predicting none, but changes of substrate alone were no better than predicting none, and Fe, Co and Ni on silica came out about 1 J/m² too low. So the least change is supported only for a change of metal. A single contact angle, fitted to all pairs, does better, at 0.60. Pairs that reacted in the laboratory were left out, though some are allowed here, such as Ti on MgO. The angle was not scored, and the height and the barrier are unchecked. Three pairs that were found later, on Y₂O₃ and BaTiO₃, were missed by 0.4 to 0.6 J/m², and leave those figures nearly as they are. Only 16 of the listed crystals were compared, so the rest are unchecked, as are films of Sb, Bi and compounds.", "properties": {"work of adhesion": {"bar": "missed, with an error in a change of 0.73 J/m² where at most 0.45 was allowed, and 73% of signs right where 80% were needed", "least_change_taken_as_resolved": "0.8 J/m²"}}, "failed": {"a work of adhesion's change between two substrates": "an error in a change of 0.68 J/m², against a bar of 0.45 and 0.60 for predicting no change"}}, "known_limit": "The work to part is the strained film's, while the metal's surface energy is the unstrained one. The contact angle, the cap on the work of adhesion and any interface energy therefore mix the two, and may be biased where the strain changes the film's area by over 5%, as it does in this cell. The size of that bias wasn't calculated.", "warnings": ["A barrier below about 1 eV may be no barrier at all, since r²SCAN's Fermi level stops near its own conduction edge, which lies up to 0.8 eV below HSE06's.", "The film is perfectly ordered, and none of its elements is let gather at a face. Its contact angle is only formal."], "caution": "Some of these results are doubtful; see the notes after them.", "work_of_adhesion_J_per_m2": 1.39, "work_to_part_J_per_m2": 1.39, "work_to_part_before_sides_relax_J_per_m2": 2.65, "work_to_part_by_PET_MAD_J_per_m2": 1.06, "given_back_as_sides_relax_J_per_m2": {"film": 0.64, "ceramic": 0.61}, "contact_angle_degrees": 119, "metal_surface_energy_J_per_m2": 2.7, "ceramic_surface_energy_mean_of_both_faces_J_per_m2": 1.03, "first_layer_above_highest_ceramic_atom_angstrom": 1.23, "first_layer_to_nearest_ceramic_atom": {"Al–Ba": {"least_angstrom": 3.15, "mean_angstrom": 3.4, "film_atoms": 11, "film_atoms_near_the_least": 8, "near_means_within_angstrom": 0.35}, "Al–O": {"least_angstrom": 1.78, "mean_angstrom": 3.12, "film_atoms": 11, "film_atoms_near_the_least": 3, "near_means_within_angstrom": 0.35}, "Ru–Ba": {"least_angstrom": 3.09, "mean_angstrom": 3.44, "film_atoms": 11, "film_atoms_near_the_least": 6, "near_means_within_angstrom": 0.35}, "Ru–O": {"least_angstrom": 2.0, "mean_angstrom": 3.16, "film_atoms": 11, "film_atoms_near_the_least": 4, "near_means_within_angstrom": 0.35}}, "in_the_top_angstrom_of_a_cell_of_the_bare_face": "1 Ba and 1 O", "area_angstrom2": 129.2, "film_principal_strains": [-0.0321, -0.0321], "angle_as_laid_between_film_shortest_in_plane_bond_and_face_shortest_repeat_degrees": 44.7, "k_mesh": [3, 2, 1], "electron_barrier_with_HSE06_edges_eV": 0.43, "ceramic_HSE06_gap_on_its_mesh_eV": 3.27, "barrier_range_over_the_middle_atoms_eV": 1.0, "barrier_definition": "The bulk's HSE06 conduction edge, lined up on the electrostatic potential at the slab's middle atoms, less the slab's r²SCAN+rVV10 Fermi level. The range is the span of those atoms' line-ups. That span is between single sites of a thin, relaxed slab, and isn't the mean's error. In 173 test designs the innermost atoms alone moved the mean by at most about 0.25 eV.", "bulk_HSE06_and_r2SCAN_edges_seconds_on_16_CPUs": 16, "crystals": ["RuAl is indexed in Pm-3m, with a = 2.977 Å, as DFT relaxed it. It started from the Crystallography Open Database's entry 1527371, which PET-MAD relaxed first."], "structure_relaxed_by_PET_MAD": {"cell_angstrom": [[7.803, 5.518, 0.0], [-7.803, 11.035, 0.0], [0.0, 0.0, 27.961]], "elements": ["Ba", "Ba", "Ba", "Ba", "Ba", "Ba", "O", "O", "O", "O", "O", "O", "Ba", "Ba", "Ba", "Ba", "Ba", "Ba", "O", "O", "O", "O", "O", "O", "Ba", "Ba", "Ba", "Ba", "Ba", "Ba", "O", "O", "O", "O", "O", "O", "Ba", "Ba", "Ba", "Ba", "Ba", "Ba", "O", "O", "O", "O", "O", "O", "Ba", "Ba", "Ba", "Ba", "Ba", "Ba", "O", "O", "O", "O", "O", "O", "Al", "Al", "Al", "Al", "Al", "Al", "Al", "Al", "Al", "Al", "Al", "Ru", "Ru", "Ru", "Ru", "Ru", "Ru", "Ru", "Ru", "Ru", "Ru", "Ru", "Al", "Al", "Al", "Al", "Al", "Al", "Al", "Al", "Al", "Al", "Al", "Ru", "Ru", "Ru", "Ru", "Ru", "Ru", "Ru", "Ru", "Ru", "Ru", "Ru", "Al", "Al", "Al", "Al", "Al", "Al", "Al", "Al", "Al", "Al", "Al", "Ru", "Ru", "Ru", "Ru", "Ru", "Ru", "Ru", "Ru", "Ru", "Ru", "Ru", "Al", "Al", "Al", "Al", "Al", "Al", "Al", "Al", "Al", "Al", "Al", "Ru", "Ru", "Ru", "Ru", "Ru", "Ru", "Ru", "Ru", "Ru", "Ru", "Ru"], "positions_angstrom": [[-1.952, 8.338, 5.5], [-1.952, 13.855, 5.5], [1.949, 2.82, 5.5], [1.949, 8.338, 5.5], [-5.854, 8.338, 5.5], [-1.952, 2.82, 5.5], [-1.952, 5.201, 5.7], [-1.952, 10.718, 5.7], [-5.854, 10.718, 5.7], [1.949, 5.201, 5.7], [1.949, 10.718, 5.7], [5.851, 5.201, 5.7], [-3.903, 5.526, 7.325], [-3.903, 11.044, 7.325], [-0.001, 0.008, 7.325], [-0.001, 5.526, 7.325], [-0.001, 11.044, 7.325], [3.9, 5.526, 7.325], [-3.903, 8.262, 7.235], [-3.903, 13.78, 7.235], [-0.002, 2.745, 7.235], [-0.002, 8.262, 7.235], [-0.002, 13.78, 7.235], [3.9, 8.262, 7.235], [-1.951, 8.277, 9.32], [-1.951, 13.794, 9.32], [1.951, 2.759, 9.32], [1.951, 8.277, 9.32], [-5.852, 8.277, 9.32], [-1.951, 2.759, 9.32], [-1.951, 5.518, 9.32], [-1.951, 11.036, 9.32], [-5.852, 11.036, 9.32], [1.951, 5.518, 9.32], [1.951, 11.036, 9.32], [5.852, 5.518, 9.32], [-3.974, 5.453, 11.515], [-3.861, 11.095, 11.24], [0.137, 0.04, 11.229], [-0.232, 5.491, 11.184], [0.012, 11.059, 11.335], [3.978, 5.532, 11.03], [-3.905, 8.255, 11.355], [-3.964, 13.849, 11.25], [0.035, 2.864, 11.295], [-0.031, 8.202, 11.31], [0.081, 13.761, 11.277], [3.853, 8.267, 11.286], [-1.996, 8.321, 13.154], [-1.895, 14.151, 13.092], [1.957, 2.894, 13.145], [1.935, 8.125, 13.122], [-5.874, 8.256, 13.208], [-1.954, 2.418, 13.248], [-2.158, 5.606, 13.395], [-1.975, 11.298, 13.085], [-5.681, 11.141, 13.137], [1.841, 5.238, 14.643], [2.017, 10.683, 13.394], [5.872, 5.562, 12.595], [-0.283, 16.142, 16.013], [6.969, 9.271, 16.149], [4.046, 8.879, 16.086], [3.459, 12.721, 16.114], [2.453, 16.685, 14.896], [2.022, 20.639, 16.094], [6.189, 13.285, 16.229], [5.563, 16.97, 14.838], [-3.037, 15.675, 16.133], [9.046, 13.861, 16.215], [0.549, 12.262, 16.101], [-1.359, 13.809, 16.074], [-1.981, 18.041, 16.133], [3.019, 6.507, 15.943], [2.227, 10.577, 15.439], [1.607, 14.538, 16.093], [0.877, 18.392, 16.087], [5.323, 11.05, 15.35], [4.286, 15.249, 16.149], [3.827, 18.541, 16.137], [8.085, 11.577, 15.99], [7.248, 15.558, 16.09], [0.163, 14.236, 18.211], [-0.53, 18.271, 18.238], [-3.392, 17.769, 18.21], [3.73, 10.754, 18.144], [2.99, 14.724, 18.273], [2.279, 18.754, 18.246], [6.582, 11.25, 18.134], [5.855, 15.245, 18.235], [5.152, 19.276, 18.28], [9.427, 11.764, 18.159], [0.879, 10.256, 18.207], [-1.594, 16.007, 18.214], [5.498, 9.029, 18.188], [2.678, 8.534, 18.199], [1.954, 12.462, 18.186], [1.259, 16.501, 18.168], [0.555, 20.54, 18.201], [4.782, 12.975, 18.218], [4.072, 17.007, 18.123], [3.369, 20.995, 18.195], [7.627, 13.498, 18.245], [-0.926, 11.979, 18.2], [-0.179, 16.257, 20.356], [6.915, 9.235, 20.356], [4.077, 8.733, 20.356], [3.368, 12.746, 20.356], [2.658, 16.759, 20.356], [1.949, 20.772, 20.356], [6.206, 13.248, 20.356], [5.496, 17.261, 20.356], [-3.017, 15.756, 20.356], [9.043, 13.749, 20.356], [0.53, 12.244, 20.356], [-1.243, 14.0, 20.356], [-1.952, 18.013, 20.356], [3.013, 6.476, 20.356], [2.304, 10.489, 20.356], [1.594, 14.502, 20.356], [0.885, 18.515, 20.356], [5.141, 10.99, 20.356], [4.432, 15.003, 20.356], [3.723, 19.016, 20.356], [7.979, 11.492, 20.356], [7.27, 15.505, 20.356], [0.176, 14.251, 22.461], [-0.534, 18.264, 22.461], [-3.371, 17.762, 22.461], [3.723, 10.74, 22.461], [3.013, 14.752, 22.461], [2.304, 18.765, 22.461], [6.56, 11.241, 22.461], [5.851, 15.254, 22.461], [5.141, 19.267, 22.461], [9.398, 11.743, 22.461], [0.885, 10.238, 22.461], [-1.598, 16.006, 22.461], [5.496, 8.984, 22.461], [2.658, 8.482, 22.461], [1.949, 12.495, 22.461], [1.24, 16.508, 22.461], [0.53, 20.521, 22.461], [4.787, 12.997, 22.461], [4.077, 17.01, 22.461], [3.368, 21.023, 22.461], [7.624, 13.498, 22.461], [-0.888, 11.994, 22.461]]}, "structure_relaxed_by_DFT": {"cell_angstrom": [[7.803, 5.518, 0.0], [-7.803, 11.035, 0.0], [0.0, 0.0, 27.961]], "elements": ["Ba", "Ba", "Ba", "Ba", "Ba", "Ba", "O", "O", "O", "O", "O", "O", "Ba", "Ba", "Ba", "Ba", "Ba", "Ba", "O", "O", "O", "O", "O", "O", "Ba", "Ba", "Ba", "Ba", "Ba", "Ba", "O", "O", "O", "O", "O", "O", "Ba", "Ba", "Ba", "Ba", "Ba", "Ba", "O", "O", "O", "O", "O", "O", "Ba", "Ba", "Ba", "Ba", "Ba", "Ba", "O", "O", "O", "O", "O", "O", "Al", "Al", "Al", "Al", "Al", "Al", "Al", "Al", "Al", "Al", "Al", "Ru", "Ru", "Ru", "Ru", "Ru", "Ru", "Ru", "Ru", "Ru", "Ru", "Ru", "Al", "Al", "Al", "Al", "Al", "Al", "Al", "Al", "Al", "Al", "Al", "Ru", "Ru", "Ru", "Ru", "Ru", "Ru", "Ru", "Ru", "Ru", "Ru", "Ru", "Al", "Al", "Al", "Al", "Al", "Al", "Al", "Al", "Al", "Al", "Al", "Ru", "Ru", "Ru", "Ru", "Ru", "Ru", "Ru", "Ru", "Ru", "Ru", "Ru", "Al", "Al", "Al", "Al", "Al", "Al", "Al", "Al", "Al", "Al", "Al", "Ru", "Ru", "Ru", "Ru", "Ru", "Ru", "Ru", "Ru", "Ru", "Ru", "Ru"], "positions_angstrom": [[-1.952, 8.338, 5.5], [-1.952, 13.855, 5.5], [1.949, 2.82, 5.5], [1.949, 8.338, 5.5], [-5.854, 8.338, 5.5], [-1.952, 2.82, 5.5], [-1.952, 5.201, 5.7], [-1.952, 10.718, 5.7], [-5.854, 10.718, 5.7], [1.949, 5.201, 5.7], [1.949, 10.718, 5.7], [5.851, 5.201, 5.7], [-3.903, 5.526, 7.325], [-3.903, 11.044, 7.325], [-0.001, 0.008, 7.325], [-0.001, 5.526, 7.325], [-0.001, 11.044, 7.325], [3.9, 5.526, 7.325], [-3.903, 8.262, 7.235], [-3.903, 13.78, 7.235], [-0.002, 2.745, 7.235], [-0.002, 8.262, 7.235], [-0.002, 13.78, 7.235], [3.9, 8.262, 7.235], [-1.951, 8.277, 9.32], [-1.951, 13.794, 9.32], [1.951, 2.759, 9.32], [1.951, 8.277, 9.32], [-5.852, 8.277, 9.32], [-1.951, 2.759, 9.32], [-1.951, 5.518, 9.32], [-1.951, 11.036, 9.32], [-5.852, 11.036, 9.32], [1.951, 5.518, 9.32], [1.951, 11.036, 9.32], [5.852, 5.518, 9.32], [-3.969, 5.457, 11.411], [-3.853, 11.092, 11.218], [0.147, 0.034, 11.251], [-0.218, 5.511, 11.24], [0.01, 11.033, 11.37], [3.963, 5.543, 11.026], [-3.904, 8.25, 11.306], [-3.966, 13.87, 11.226], [0.041, 2.881, 11.272], [-0.044, 8.211, 11.306], [0.068, 13.771, 11.253], [3.845, 8.275, 11.229], [-2.03, 8.376, 13.135], [-1.917, 14.212, 13.042], [1.974, 2.874, 13.112], [1.96, 8.046, 13.113], [-5.88, 8.15, 13.15], [-1.956, 2.544, 13.143], [-2.112, 5.602, 13.273], [-1.99, 11.367, 13.046], [-5.655, 11.126, 13.063], [1.837, 5.232, 14.669], [2.025, 10.659, 13.293], [5.857, 5.657, 12.543], [-0.325, 16.139, 15.954], [7.013, 9.114, 16.129], [4.049, 9.001, 16.059], [3.472, 12.677, 16.096], [2.495, 16.632, 14.811], [2.034, 20.613, 16.103], [6.194, 13.366, 16.216], [5.59, 17.038, 14.81], [-3.039, 15.546, 16.139], [9.037, 13.815, 16.184], [0.588, 12.311, 16.073], [-1.324, 13.771, 16.062], [-2.103, 17.996, 16.101], [3.118, 6.514, 15.96], [2.117, 10.544, 15.316], [1.644, 14.578, 16.086], [0.975, 18.29, 16.112], [5.529, 11.116, 15.264], [4.322, 15.362, 16.164], [3.799, 18.502, 16.073], [8.003, 11.512, 15.946], [7.286, 15.594, 16.06], [0.18, 14.215, 18.224], [-0.538, 18.245, 18.231], [-3.369, 17.748, 18.252], [3.737, 10.726, 18.226], [2.997, 14.67, 18.285], [2.314, 18.752, 18.273], [6.594, 11.218, 18.189], [5.888, 15.205, 18.264], [5.147, 19.244, 18.271], [9.434, 11.735, 18.159], [0.879, 10.215, 18.242], [-1.576, 15.977, 18.194], [5.513, 9.003, 18.161], [2.687, 8.501, 18.164], [1.961, 12.425, 18.155], [1.27, 16.495, 18.16], [0.563, 20.514, 18.175], [4.798, 12.947, 18.185], [4.07, 16.946, 18.112], [3.376, 20.994, 18.186], [7.65, 13.456, 18.21], [-0.913, 11.953, 18.177], [-0.168, 16.228, 20.342], [6.926, 9.205, 20.342], [4.088, 8.704, 20.342], [3.379, 12.716, 20.342], [2.67, 16.729, 20.342], [1.96, 20.742, 20.342], [6.217, 13.218, 20.342], [5.507, 17.231, 20.342], [-3.005, 15.726, 20.342], [9.054, 13.72, 20.342], [0.542, 12.215, 20.342], [-1.232, 13.971, 20.342], [-1.941, 17.984, 20.342], [3.024, 6.446, 20.342], [2.315, 10.459, 20.342], [1.606, 14.472, 20.342], [0.896, 18.485, 20.342], [5.152, 10.961, 20.342], [4.443, 14.974, 20.342], [3.734, 18.987, 20.342], [7.99, 11.462, 20.342], [7.281, 15.475, 20.342], [0.187, 14.221, 22.447], [-0.522, 18.234, 22.447], [-3.36, 17.733, 22.447], [3.734, 10.71, 22.447], [3.024, 14.723, 22.447], [2.315, 18.736, 22.447], [6.571, 11.212, 22.447], [5.862, 15.225, 22.447], [5.153, 19.238, 22.447], [9.409, 11.713, 22.447], [0.896, 10.208, 22.447], [-1.587, 15.977, 22.447], [5.507, 8.954, 22.447], [2.67, 8.453, 22.447], [1.96, 12.466, 22.447], [1.251, 16.479, 22.447], [0.542, 20.492, 22.447], [4.798, 12.967, 22.447], [4.088, 16.98, 22.447], [3.379, 20.993, 22.447], [7.635, 13.469, 22.447], [-0.877, 11.964, 22.447]]}, "notes_on_the_results": {"warnings": ["The first layer has been pulled out of shape. For 2 of its 11 Al, the nearest atom of the film's other layers is 3.57 to 3.64 Å away, against 2.55 Å as it was laid. Parting the film just behind that layer wasn't calculated.", "The ceramic's top, from which the height is taken, is at its highest O, and 1.53 Å above the bare face's. Of the atoms in its outer 1 Å, 5 of 6 O have risen by 0.11 to 1.74 Å and 1 of 6 O has sunk by 0.40 Å. The rest have kept their heights within 0.1 Å.", "In every placing that PET-MAD tried, some atom left its layer, so this interface is not abrupt."]}, "run_times": ["search of a film's placings with PET-MAD (148 atoms): 189 s on 16 vCPUs (AMD EPYC).", "r²SCAN+rVV10 relaxation of a slab, 5 runs (60 to 148 atoms): 24 to 898 s each on 16 vCPUs (AMD EPYC).", "r²SCAN+rVV10 levels of a slab (148 atoms): 127 s on 16 vCPUs (AMD EPYC)."]}